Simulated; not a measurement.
{"formula": "SrNi3Ge2", "space_group": "C2/m", "property": "orbital make-up of the electronic states", "method": {"name": "r²SCAN, with Löwdin's projections of the states", "program": "our DFT code", "known_error": "In our tests on 61 crystals, our DFT code and VASP agreed within 0.05 eV on a centre and 1 point on a share nine times in ten, but another choice of orbitals often changes a share by 10 to 60% of itself, and typically moves a centre by 0.1 eV, or by 0.3 for an early metal's d and 0.7 for a metal's p."}, "notes": ["Our DFT code projects the states on free atoms' orbitals, made orthogonal by Löwdin's method, and our own script averages over energy, so counts and shares are approximate.", "A shell's centre is the mean energy of the middle 80% of its filled states, over all its element's atoms, and its marks are the means around their 10% and 90% points. Its count includes its share of the bonds, so a formally empty shell has one too.", "Energies are from the Fermi level, and states are counted down to −12 eV, or −17 for Ge 4s and Ge 4p. A shell may have gaps between its marks, so its centre is a mean and needn't be a level. Weight in a distant band can pull a mark far out, and the centre too.", "Densities of states are of both spins, and are converged to about 5%, except beside narrow peaks and in dips. Those at the Fermi level are averaged over about 0.1 eV, so beside a steep edge they take in its tail.", "The rest of the states lies in shells that aren't named, such as most elements' outer s, or in no orbital, as between the atoms. Most metals' empty p shells aren't projected on, so their neighbours' counts and shares take in part of that weight.", "The empty d shell of Sr is projected on for the shares, and not for the counts.", "The d shell of Sr is wide enough to take in part of the neighbours' states, so its weight at the Fermi level can be too high."], "caution": "The crystal's structure or ground state is in some doubt; see the notes after the results.", "values": {"filled_shells": {"Ni 3d": {"electrons_per_atom": 8.9, "centre_eV": -1.95, "lower_mark_eV": -3.6, "upper_mark_eV": -0.7}, "Ge 4s": {"electrons_per_atom": 1.6, "centre_eV": -9.1, "lower_mark_eV": -10.5, "upper_mark_eV": -4.4}, "Ge 4p": {"electrons_per_atom": 3.3, "centre_eV": -3.32, "lower_mark_eV": -5.5, "upper_mark_eV": -0.9}}, "states_at_the_fermi_level_per_eV_per_atom": 0.68, "mean_states_per_eV_per_atom_in_ranges_from_the_fermi_level": {"−1.5 to 0 eV": 1.24, "−0.3 to 0 eV": 0.79, "0 to 0.3 eV": 0.61, "0 to 1.5 eV": 0.47}, "shares_at_the_fermi_level_percent": {"Ni 3d": 57, "Ge 4p": 22, "Sr 4d": 12, "Ge 4s": 2, "the rest": 7}, "states_at_the_fermi_level_per_eV_per_atom_of_its_element": {"Sr 4d": 0.47, "Ni 3d": 0.77, "Ge 4s": 0.037, "Ge 4p": 0.46}}, "structure": {"cell": {"a": 15.102, "b": 3.913, "c": 7.318, "beta": 113.74}, "sites": [["Sr", "4i", 0.1528, 0, 0.0683], ["Ni", "4i", 0.0357, 0, 0.3759], ["Ni", "4i", 0.3169, 0, 0.5584], ["Ni", "4i", 0.4155, 0, 0.3608], ["Ge", "4i", 0.1824, 0, 0.6479], ["Ge", "4i", 0.4793, 0, 0.8009]], "relaxed_in": "r²SCAN", "starting_structure": "a calculated one from the Alexandria database"}, "ground_state": {"method": "r²SCAN", "program": "our DFT code", "energy_above_hull_meV_per_atom": 52, "magnetic_order": "none"}, "notes_on_the_results": {"notes": ["Within 1.5 eV of the Fermi level the density of states, per eV and atom and averaged over about 0.1 eV, is highest (2.35) at −1.45 eV. Within 1.5 eV of the Fermi level it is lowest (0.27) at the upper end of that range.", "The remaining notes are on the crystal's structure and ground state.", "Another structure of this formula, one from the Materials Project in space group P6_3/mmc, lies 48 meV per atom below the crystal."]}, "run_times": {"this_property": ["Our DFT code, r²SCAN single point with density of states, 2 runs (12 atoms, 600 k-points, 2,890-point k-mesh for the density of states): 2.1 to 3.5 min each on 16 vCPUs (Intel Xeon).", "Of these, the runs added for the analysis of the shells (methods run: r²SCAN) used 56 vCPU-minutes.", "Of these, the runs added for the analysis of the Fermi level (methods run: r²SCAN) used 34 vCPU-minutes.", "A calculation may also rest on runs that weren't added for it."]}}